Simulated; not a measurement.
{"series": "Capture at the levels of Al_Y in bixbyite Y₂O₃", "what_changes": "the charge", "about": "These values are gathered from the members' own records, and the series may have further members that aren't given here. A pair of members is compared in the methods that have both. The methods disagree on it if two put it in opposite orders, each by more than any stated margin, and it's otherwise too close to tell if one is within that margin. Signs are counted likewise. A percentage is null where the mean size is within the margin. Agreement between methods doesn't show that they're right.", "quantities": [{"quantity": "the level above the valence band, in eV", "methods_and_checks": ["DFT, in supercells of 120 to 224 sites, with the screened hybrid HSE06, r²SCAN with 1/ε∞ of exact exchange (DD-r²SCAN), the middle-range hybrid HISS and plain r²SCAN. Each has its own band edges and its own curves, along the line between the two charges' minima. A small v is a vacancy. HSE06's levels passed their lab check, missing 55 measured ones, mostly in Si, Ge and GaN, by 0.13 eV on average (10% of the gap), while HISS's and r²SCAN's failed it. HSE06's differences within a host missed by 0.14 eV, nearly their own mean size, its only three in oxides were about 0.4 eV too shallow, and no gate oxide or silicon nitride was checked."], "members": [{"member": "(+2/+1)", "note": "It lies on site 2 of Y's 2 kinds (6 O at a mean 2.28 Å in the crystal). Its own record has further notes. It's outside the gap in r²SCAN.", "HSE06": 0.63, "DD-r²SCAN": 1.38, "HISS": 1.16, "r²SCAN": -0.03}, {"member": "(+1/0)", "note": "It lies on site 2 of Y's 2 kinds (6 O at a mean 2.28 Å in the crystal). Its own record has further notes.", "HSE06": 0.87, "DD-r²SCAN": 1.63, "HISS": 1.41, "r²SCAN": 0.23}, {"member": "(0/-1)", "note": "It lies on site 2 of Y's 2 kinds (6 O at a mean 2.28 Å in the crystal).", "HSE06": 5.31, "DD-r²SCAN": 6.03, "HISS": 6.01, "r²SCAN": 4.51}], "agreement": {"margin": 0.03, "all methods": {"on_each_member's_sign": {"agree": 2, "disagree": 0}, "on_each_pair's_order": {"agree": 3, "disagree": 0}}, "DD-r²SCAN against HSE06": {"on_each_member's_sign": {"agree": 3, "disagree": 0}, "on_each_pair's_order": {"agree": 3, "disagree": 0}, "mean_difference": 0.743, "mean_absolute_difference_as_percent_of_the_mean_size": 32.7, "mean_absolute_difference_in_changes_between_members_as_percent_of_their_mean_size": 0.9}, "HISS against HSE06": {"on_each_member's_sign": {"agree": 3, "disagree": 0}, "on_each_pair's_order": {"agree": 3, "disagree": 0}, "mean_difference": 0.59, "mean_absolute_difference_as_percent_of_the_mean_size": 26.0, "mean_absolute_difference_in_changes_between_members_as_percent_of_their_mean_size": 3.6}, "r²SCAN against HSE06": {"on_each_member's_sign": {"agree": 2, "disagree": 0}, "on_each_pair's_order": {"agree": 3, "disagree": 0}, "mean_difference": -0.7, "mean_absolute_difference_as_percent_of_the_mean_size": 30.8, "mean_absolute_difference_in_changes_between_members_as_percent_of_their_mean_size": 3.4}}}, {"quantity": "the mean of the two charges' relaxation energies, in eV", "methods_and_checks": ["DFT, in supercells of 120 to 224 sites, with the screened hybrid HSE06, r²SCAN with 1/ε∞ of exact exchange (DD-r²SCAN), the middle-range hybrid HISS and plain r²SCAN. Each has its own band edges and its own curves, along the line between the two charges' minima. A small v is a vacancy. These missed their lab check: 20 in HSE06, mostly in GaN, were too large by 0.17 eV on average (53% of their mean), as an offset and not a factor, though changes within a host were good to 28%."], "members": [{"member": "(+2/+1)", "note": "It lies on site 2 of Y's 2 kinds (6 O at a mean 2.28 Å in the crystal). Its own record has further notes. HSE06's and r²SCAN's rest on an extended curve.", "HSE06": 1.13, "DD-r²SCAN": 1.31, "HISS": 1.38, "r²SCAN": 0.67}, {"member": "(+1/0)", "note": "It lies on site 2 of Y's 2 kinds (6 O at a mean 2.28 Å in the crystal). Its own record has further notes. r²SCAN's rests on an extended curve.", "HSE06": 1.13, "DD-r²SCAN": 1.32, "HISS": 1.38, "r²SCAN": 0.84}, {"member": "(0/-1)", "note": "It lies on site 2 of Y's 2 kinds (6 O at a mean 2.28 Å in the crystal). HSE06's, DD-r²SCAN's, HISS's and r²SCAN's rest on an extended curve.", "HSE06": 1.15, "DD-r²SCAN": 1.27, "HISS": 1.26, "r²SCAN": 1.14}], "agreement": {"margin": 0.03, "all methods": {"on_each_member's_sign": {"agree": 3, "disagree": 0}, "on_each_pair's_order": {"agree": 0, "disagree": 2}}, "DD-r²SCAN against HSE06": {"on_each_member's_sign": {"agree": 3, "disagree": 0}, "on_each_pair's_order": {"agree": 0, "disagree": 0, "too_close_to_tell": 3}, "mean_difference": 0.163, "mean_absolute_difference_as_percent_of_the_mean_size": 14.4, "mean_absolute_difference_in_changes_between_members_as_percent_of_their_mean_size": null}, "HISS against HSE06": {"on_each_member's_sign": {"agree": 3, "disagree": 0}, "on_each_pair's_order": {"agree": 0, "disagree": 0, "too_close_to_tell": 3}, "mean_difference": 0.203, "mean_absolute_difference_as_percent_of_the_mean_size": 17.9, "mean_absolute_difference_in_changes_between_members_as_percent_of_their_mean_size": null}, "r²SCAN against HSE06": {"on_each_member's_sign": {"agree": 3, "disagree": 0}, "on_each_pair's_order": {"agree": 0, "disagree": 0, "too_close_to_tell": 3}, "mean_difference": -0.253, "mean_absolute_difference_as_percent_of_the_mean_size": 22.3, "mean_absolute_difference_in_changes_between_members_as_percent_of_their_mean_size": null}}}, {"quantity": "the classical barrier to capturing an electron, in eV, where the level is in the gap and the curves give one under 2.5", "methods_and_checks": ["DFT, in supercells of 120 to 224 sites, with the screened hybrid HSE06, r²SCAN with 1/ε∞ of exact exchange (DD-r²SCAN), the middle-range hybrid HISS and plain r²SCAN. Each has its own band edges and its own curves, along the line between the two charges' minima. A small v is a vacancy. These missed their lab check: half of 16 in HSE06 were 0.12 to 2.3 eV where the measured activation energy is under 0.09, so a high one doesn't show that the real capture is slow."], "members": [{"member": "(+2/+1)", "note": "It lies on site 2 of Y's 2 kinds (6 O at a mean 2.28 Å in the crystal). Its own record has further notes. HSE06's is over 2.5."}, {"member": "(+1/0)", "note": "It lies on site 2 of Y's 2 kinds (6 O at a mean 2.28 Å in the crystal). Its own record has further notes."}, {"member": "(0/-1)", "note": "It lies on site 2 of Y's 2 kinds (6 O at a mean 2.28 Å in the crystal). DD-r²SCAN's and r²SCAN's rest on an extended curve.", "DD-r²SCAN": 0.04}]}, {"quantity": "the classical barrier to capturing a hole, in eV, where the level is in the gap and the curves give one under 2.5", "methods_and_checks": ["DFT, in supercells of 120 to 224 sites, with the screened hybrid HSE06, r²SCAN with 1/ε∞ of exact exchange (DD-r²SCAN), the middle-range hybrid HISS and plain r²SCAN. Each has its own band edges and its own curves, along the line between the two charges' minima. A small v is a vacancy. These missed their lab check: half of 16 in HSE06 were 0.12 to 2.3 eV where the measured activation energy is under 0.09, so a high one doesn't show that the real capture is slow."], "members": [{"member": "(+2/+1)", "note": "It lies on site 2 of Y's 2 kinds (6 O at a mean 2.28 Å in the crystal). Its own record has further notes. HSE06's and DD-r²SCAN's rest on an extended curve.", "HSE06": 0.05, "DD-r²SCAN": 0.0, "HISS": 0.01}, {"member": "(+1/0)", "note": "It lies on site 2 of Y's 2 kinds (6 O at a mean 2.28 Å in the crystal). Its own record has further notes. HSE06's, DD-r²SCAN's, HISS's and r²SCAN's rest on an extended curve.", "HSE06": 0.01, "DD-r²SCAN": 0.03, "HISS": 0.0, "r²SCAN": 0.08}, {"member": "(0/-1)", "note": "It lies on site 2 of Y's 2 kinds (6 O at a mean 2.28 Å in the crystal). HSE06's is over 2.5."}]}]}